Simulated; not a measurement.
{"step": "CoCl2* → CoCl* + Cl*", "covered_by": "CH3*, 6 in the cell, or 6.6 a nm²", "face": "CoAl(110)", "about": "Part of a network of reactions for the thermal atomic layer deposition of CoAl on itself. The slab was cut from the crystal at rev-vdW-DF2's lattice (a = 2.839 Å), and is 6.2 Å thick, with its lowest 50% of atoms held and Al and Co outermost. It's the face that NiAl and RhAl have lowest in rev-vdW-DF2, and its surface energy is 5% above that of CoAl's own lowest, (210), at the middle of the film's range of chemical potentials. In rev-vdW-DF2's tests of this slab with Cl, CO and an adatom, a finer k-mesh than the energies' moved an energy of adsorption by up to 0.02 eV (0.8%), a wider cell (where the site was the same) by 0.006 eV (0.3%), and more held layers by 0.04 eV (1.9%), where the percentages are of those energies' mean size. The clean slab has no moment in rev-vdW-DF2, but r²SCAN+rVV10 has a magnetic state that is 41 meV an atom lower, which isn't used.", "method": "Plane-wave PAW DFT in our DFT code. rev-vdW-DF2 made the structures and vibrations, from starts that learned potentials proposed, and r²SCAN+rVV10, optB88-vdW and RPBE are single points on those structures. optB88-vdW is close kin to rev-vdW-DF2, so their agreement shows little. RPBE has no dispersion, so it binds large fragments too weakly, to the slab and to each other. A star marks what is adsorbed. Energies are electronic, with no zero-point energy unless they say so. PET-MAD ran with D3 dispersion. The slab is Al32Co32, with its lowest 32 atoms held, in a cell of 0.91 nm² by 22.5 Å, with a dipole correction. Its k-mesh is 2×2 shifted for structures and 3×3 shifted for energies, which are extrapolated from a Gaussian smearing of 0.2 eV. Each energy had a search for lower electronic states. rev-vdW-DF2's also tested for a magnet, and the other methods have spin only where it found one. In a bond or a structure the slab's atoms are marked (s) and the layer's (l), and z is from the slab's highest atom under the layer alone. Atoms count as bonded within 1.22 times the sum of their covalent radii plus 0.1 Å, and hollows of different stacking aren't told apart. Wavenumbers are with the slab held still, so by the reduced mass the stretch of a bond to one of its atoms is too low, by up to about half where that atom is much the lighter. The layer is held still too, so the stretch of a heavy atom's bond to one of its light atoms can be several times too low. The layer's copies are spectators, and whatever the equation names is added to them. Every structure has that same count, which stay whole on the slab but are arranged anew, and its energy is taken against the layer alone, as its own search arranged it, which needn't be the lowest way. What is added can squeeze the spectators into the rest of a small cell, which can cost more than on a wide face at this coverage. Only a metal atom that is added, bare or in a complex, may bond to spectators, and not if one of its ligands is their like. Any other bond to one counts as another species, and so as another step. Whether such a layer would form, or last at a process's temperature, isn't tested here. Each reactant and product is at its lowest found, in a cell of its own with the whole layer. But CoCl2* was sought by landing the free molecule, so a lower form may lie behind a barrier. A path may pass through such a form, and the values still count from the given one.", "the_layer_alone_in_rev-vdW-DF2": {"copies_by_their_bonds": {"C to 1 Al and 1 Co": 2, "C to 1 Co": 2, "C to 1 Al and 2 Co": 2}}, "search": "The learned potential PET-MAD began 18 scans and 40 guesses with the bonds half made, tried tops in 96 further arrangements of the spectators, and refined the lowest. DFT tried 3 of its lowest paths, and a lower one may exist. Moves between sites, of the spectators too, are taken to be faster than the step.", "known_errors": ["Against 15 barriers of small molecules on Ru, Rh, Ir and NiAl, derived from measurements (three are those of functionals that match molecular beams, one of them RPBE), the mean absolute error was 0.41 eV (46% of the mean size) in rev-vdW-DF2, 0.50 (55%) in r²SCAN+rVV10, 0.35 (39%) in optB88-vdW and 0.16 (18%) in RPBE. On average rev-vdW-DF2 put the 7 from the gas 0.56 eV (77%) too low, the 5 splittings on the surface 0.29 eV (31%) too low and the 3 recombinations 0.28 eV (22%) too high. In rev-vdW-DF2, 29 differences between them of over 0.2 eV (0.87 on average) were 58% off, and 86% had the right sign. So rev-vdW-DF2 missed our pass mark (0.2 eV and 25%, with differences under 50% off and 85% right in sign). RPBE met it. Trends between faces are barely tested. No measured case had a halogen, a precursor or a large ligand, or was on Mo or a silicide.", "In all 26 whole reactions that were checked against tabulated enthalpies (of metal halides, carbonyls and RuO₄), all four methods put the way from the gaseous precursor to the film too far uphill, by a mean 1.6 to 1.9 eV a molecule (47% to 57% of the mean size). Their spread doesn't show this error, and how it's shared among the steps is unknown.", "That check is of clean faces. Among spectators only two values were checked, water's binding among O on Ru and CO's barrier to burning among O on Rh (with 0.44 of a layer, against the measured 0.5), and the mean absolute error was 0.18 eV (20% of the mean size) in rev-vdW-DF2, 0.33 (37%) in r²SCAN+rVV10, 0.18 (21%) in optB88-vdW and 0.27 (30%) in RPBE. These are too few for a pass.", "A lower arrangement may exist. A fragment that is no step's reactant has seldom had such a start.", "Of 161 random states and tops on covered faces, a search twice as long from another seed found one lower by over 0.1 eV for 29 (18%), by 1.12 eV at most, and only a higher one for 25. It found one for 1 of the 2 that had none.", "In 14 random cases with no spin in the narrower cells, VASP's r²SCAN+rVV10 gave the saddles' heights over their two ends within 0.008 eV of this program's on average (1.0% of their mean size), and 0.04 eV at worst."], "outcome": "The top is a saddle that was converged on DFT's forces, with a negative curvature along its mode. DFT relaxations from its two sides gave the structures before and after it. Those could stop at 0.05 eV/Å, so either may be a shelf and no true minimum.", "top_above_the_reactants_eV": {"covered": {"rev-vdW-DF2": 0.65, "optB88-vdW": 0.62, "RPBE": 0.72}, "clean": {"rev-vdW-DF2": 0.06, "optB88-vdW": 0.02, "RPBE": -0.19}}, "top_above_the_free_molecule_eV": {"covered": {"rev-vdW-DF2": -1.47, "optB88-vdW": -1.53, "RPBE": 0.07, "range": "1.60 eV, 156% of their mean size (0.06 eV without RPBE)", "signs": "differ, but only by RPBE's"}, "clean": {"rev-vdW-DF2": -2.99, "optB88-vdW": -2.92, "RPBE": -1.96}}, "top_above_the_products_eV": {"covered": {"rev-vdW-DF2": 0.88, "optB88-vdW": 0.77, "RPBE": 0.42}, "clean": {"rev-vdW-DF2": 0.59, "r²SCAN+rVV10": 0.67, "optB88-vdW": 0.57, "RPBE": 0.61}}, "reaction_energy_eV": {"covered": {"rev-vdW-DF2": -0.23, "optB88-vdW": -0.15, "RPBE": 0.31, "signs": "differ, but only by RPBE's"}, "clean": {"rev-vdW-DF2": -0.54, "optB88-vdW": -0.54, "RPBE": -0.81}}, "rise_of_the_top_from_the_clean_face_eV": {"rev-vdW-DF2": 1.52, "optB88-vdW": 1.4, "RPBE": 2.03, "signs": "agree"}, "entrance": "PET-MAD pressed the molecule through the layer onto the slab and lifted it off in several ways, and DFT relaxed only the highest point of the lowest one or two, with the height of its centre held and springs that keep its bonds from stretching far, which can raise it. A point whose layer then moved by over 0.8 Å is passed over, so the easiest way in may be lower. It lay 4.5 Å from the slab, and at -0.71 eV against the free molecule in rev-vdW-DF2. So no clear barrier over the gas was seen, but the potential may hide one further in. The layer moved by up to 0.7 Å in that relaxation, so a point further in may lie higher.", "rates": {"about": "By transition-state theory, at kT/h over the highest in free energy of the top and the two sides, with no tunnelling, diffusion or count of equivalent paths. Where two fragments meet, a constant is per site, and is to be multiplied by both coverages. The adsorbate's atoms vibrate harmonically on a rigid slab, with imaginary modes and those under 50 cm⁻¹ raised to that, which understates the entropy of what is loosely bound. They leave out the layer's own vibrations and the entropy of its arrangements.", "°C": [200, 300, 400], "forward": {"rev-vdW-DF2_zero_point_change_to_the_top_eV": -0.01, "rev-vdW-DF2_prefactor_over_the_top_at_300_°C_per_s": "4.0e+12", "log10_rate_constant_per_s": {"rev-vdW-DF2": [5.8, 7.0, 7.8], "r²SCAN+rVV10": [5.3, 6.6, 7.5], "optB88-vdW": [6.1, 7.2, 8.0], "RPBE": [5.0, 6.3, 7.3], "range": [1.1, 0.9, 0.7], "range_without_RPBE": [0.8, 0.6, 0.5]}}, "backward": {"rev-vdW-DF2_zero_point_change_to_the_top_eV": -0.03, "rev-vdW-DF2_prefactor_over_the_top_at_300_°C_per_s": "5.1e+13", "log10_rate_constant_per_s": {"rev-vdW-DF2": [4.7, 6.3, 7.4], "r²SCAN+rVV10": [2.8, 4.8, 6.1], "optB88-vdW": [5.8, 7.2, 8.2], "RPBE": [9.6, 10.3, 10.9], "range": [6.8, 5.5, 4.8], "range_without_RPBE": [3.0, 2.4, 2.1]}}, "from_the_gas": {"about": "Of an ideal gas that is trapped at every collision, and then either leaves or takes this step, on 15 sites a nm². It assumes a free way to where the path begins, which may be a ready hole in the layer, so the real chance may be orders of magnitude lower.", "collisions_per_site_and_s_at_10_Pa": [7100.0, 6400.0, 5900.0], "log10_chance_per_collision_if_the_way_in_is_free": {"rev-vdW-DF2": [0.0, 0.0, 0.0], "optB88-vdW": [0.0, 0.0, 0.0], "RPBE": [-6.0, -5.7, -5.4], "range": [6.0, 5.7, 5.4], "range_without_RPBE": [0.0, 0.0, 0.0]}}}, "in_rev-vdW-DF2": {"apart": {"CoCl2*": "Co to 1 Al and 2 Co; Cl to 1 Co", "CoCl*": "Co to 2 Al and 2 Co; Cl to 1 Co; Co to a spectator's C; Co to a spectator's H", "Cl*": "Cl to 1 Al and 1 Co"}, "along_the_path": {"before": {"parting_Co1–Cl2_Å": 2.17, "bonded": "Co to 2 Al and 2 Co; Cl to 1 Co (×2)"}, "top": {"eV_against_the_top_on_the_structures_mesh": 0.0, "parting_Co1–Cl2_Å": 2.74, "bonded": "Co to 2 Al and 2 Co; Cl to 1 Al and 1 Co"}, "after": {"eV_against_the_top_on_the_structures_mesh": -0.17, "parting_Co1–Cl2_Å": 3.84, "bonded": "Co to 2 Al and 1 Co; Cl to 2 Al and 1 Co"}}, "at_the_top": {"bonds_to_the_slab_Å": {"Co1–Al(s)": [2.28, 2.34], "Co1–Co(s)": [2.42, 2.65], "Cl2–Co(s)": [2.3], "Cl2–Al(s)": [2.6]}, "own_bonds_Å": {"Co1–Cl3": 2.12}, "bader_charge_e": -1.45, "bader_charges_e": {"Co1": -0.26, "Cl2": -0.64, "Cl3": -0.55}, "work_function_eV": {"the_layer_alone": 4.19, "with_it": 5.11}, "moment_of_the_cell_μB": 2.07, "wavenumbers_cm-1": "47i 64 73 90 119 150 185 220 387", "to_the_nearest_spectators_Å": ["Co1–H(l) 2.37", "Cl3–H(l) 2.69", "Co1–H(l) 2.75"], "structure_Å": "Co1 0.00 0.00 1.60; Cl2 -2.03 1.79 2.04; Cl3 0.96 -0.44 3.43; Al(s) -0.84 -1.41 -0.07; Al(s) 0.98 1.07 -0.17; Co(s) 1.60 -1.26 -0.10; Co(s) -1.50 0.97 -0.05; Al(s) -2.39 3.32 -0.02; H(l) -2.00 -1.03 2.35; H(l) 1.42 -2.82 2.27; H(l) 1.38 2.31 2.19"}}, "notes": ["The clean face's top is no saddle.", "Where a top lies below the reactants or the products, the barrier is only the rise to the higher of those."], "doubts": ["Some of these results are doubtful; see the notes after them."], "notes_on_the_results": {"doubts": ["CoCl2* has a moment, but r²SCAN+rVV10 would make the whole slab a magnet. So that method ran without spin, and its energy includes rev-vdW-DF2's change with spin, of -0.43 eV.", "CoCl2* on the clean face has a moment, but r²SCAN+rVV10 would make the whole slab a magnet. So that method ran without spin, and its energy includes rev-vdW-DF2's change with spin, of -0.02 eV.", "On PET-MAD 13 of 112 starts of CoCl2* on the clean face broke up, so it may split as it lands. Its state is only the lowest that stayed whole.", "CoCl* on the clean face has a moment, but r²SCAN+rVV10 would make the whole slab a magnet. So that method ran without spin, and its energy includes rev-vdW-DF2's change with spin, of -0.49 eV.", "CoCl* on the clean face had the program's warning on its electronic state: lower energy magnetic state.", "The top has a moment, but r²SCAN+rVV10 would make the whole slab a magnet. So that method ran without spin, and its energy includes rev-vdW-DF2's change with spin, of -0.27 eV.", "The clean face's top has a moment, but r²SCAN+rVV10 would make the whole slab a magnet. So that method ran without spin, and its energy includes rev-vdW-DF2's change with spin, of -0.46 eV."]}, "run_times": ["a search for a fragment's layers with the learned potential PET-MAD (116 atoms): 4,839 s on 16 vCPUs (AMD EPYC).", "anneals by molecular dynamics, and relaxations with a learned potential, and not DFT (88 atoms): 26 s on one shared H100.", "relaxations with a learned potential, and not DFT (88 atoms): 2 s on one shared H100.", "rev-vdW-DF2 relaxation of a slab in our DFT code, 5 runs (88 atoms): 83 to 446 s each on 16 vCPUs (AMD EPYC, Intel Xeon).", "rev-vdW-DF2 single point on a slab in our DFT code, with a search for lower electronic states, 4 runs (88 to 91 atoms): 22 to 1,010 s each on 16 vCPUs (AMD EPYC, Intel Xeon).", "a search for a fragment's poses with the learned potential PET-MAD (67 atoms): 398 s on 16 vCPUs (Intel Xeon).", "a search for a step's saddles with the learned potential PET-MAD, 2 runs (67 to 91 atoms): 586 to 1,124 s each on 16 vCPUs (AMD EPYC, Intel Xeon).", "a search for a fragment's poses among spectators with the learned potential PET-MAD (91 atoms): 546 s on 16 vCPUs (AMD EPYC).", "rev-vdW-DF2 search for a saddle and its ends in our DFT code, with the learned potential PET-MAD choosing the steps (91 atoms): 8,022 s on 16 vCPUs (Intel Xeon).", "r²SCAN+rVV10 single point on a slab in our DFT code, with a search for lower electronic states, 2 runs (88 to 91 atoms): 98 to 201 s each on 16 vCPUs (AMD EPYC, Intel Xeon).", "optB88-vdW single point on a slab in our DFT code, with a search for lower electronic states, 2 runs (88 to 91 atoms): 39 to 590 s each on 16 vCPUs (AMD EPYC, Intel Xeon).", "RPBE single point on a slab in our DFT code, with a search for lower electronic states, 2 runs (88 to 91 atoms): 31 to 335 s each on 16 vCPUs (AMD EPYC).", "rev-vdW-DF2 force constants of an adsorbate by finite differences in our DFT code (91 atoms): 315 s on 16 vCPUs (AMD EPYC)."]}